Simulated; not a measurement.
{"formula": "YIr2Si2", "space_group": "P4/nmm", "property": "pair of antisites", "of": {"defect": "Ir and Si on each other's sites", "charge": 0}, "method": {"name": "r²SCAN supercell, relaxed in a fixed cell", "program": "dft", "known_error": "It wasn't checked against measurement; in our tests larger cells changed it by up to 0.52 eV, and may change it by more where the two atoms aren't neighbours or leave their sites."}, "notes": ["Two nearby atoms of unlike elements, from among Ir, Si and Y, were exchanged in a supercell of 80 atoms that repeats every 11.6 Å, and all atoms were relaxed in the fixed cell.", "An element's sites are numbered in the order in which the structure lists them.", "The values leave out spin–orbit coupling.", "The remaining notes are on the crystal's structure and ground state.", "A real form can lie above another if it is made at high pressure or temperature. DFT can also misrank two forms, as r²SCAN puts rutile above anatase, and hcp Co above bcc."], "caution": "The crystal's structure or ground state is in some doubt; see the notes after the results.", "values": {"energy_to_exchange_two_nearby_atoms_eV": 1.97}, "structure": {"origin_choice": 2, "cell": {"a": 4.108, "c": 9.819}, "sites": [["Y", "2c", 0.25, 0.25, 0.2541], ["Ir", "2a", 0.75, 0.25, 0], ["Ir", "2c", 0.25, 0.25, 0.6288], ["Si", "2b", 0.75, 0.25, 0.5], ["Si", "2c", 0.25, 0.25, 0.8696]], "relaxed_in": "r²SCAN", "starting_structure": "a measured one from the Crystallography Open Database"}, "ground_state": {"method": "r²SCAN", "program": "dft", "energy_above_hull_meV_per_atom": 28, "magnetic_order": "none"}, "notes_on_the_results": {"notes": ["The cheapest pair that stays exchanged is Ir2–Si1 (2.41 Å), whose exchange takes 1.97 eV.", "The mean distance to the atoms that were nearest to each site goes from 2.40 to 2.41 Å with Si on Ir2's site (4 Si and 1 Ir, which end at 2.29 to 2.48 Å) and from 2.41 to 2.56 Å with Ir on Si1's site (1 Si and 3 Ir, which end at 2.29 to 2.67 Å). The distances that shorten by 0.4 Å or more, to under 3.6 Å, are 2 Ir–Si from 2.90 to 2.49 Å.", "The final run's finer k-points raised the swap's energy by 0.12 eV, which is included. A learned potential (PET-OMat) gave DFT its first guesses, and found no other low minimum by pushing the atoms around this pair, leaving aside any in which it goes back. Also relaxed: Si1–Y (5.19 Å), 3.18 eV higher. Si1–Y (3.17 Å) and Ir2–Y (3.12 Å) don't count, since on relaxing one of the two atoms goes back to its own site. Further pairs were relaxed only with that potential, which puts Ir2–Si2 (2.36 Å), Ir1–Si2 (2.42 Å), Ir1–Si1 (4.91 Å) and 3 more higher, though it can misrank them.", "The remaining notes are on the crystal's structure and ground state.", "The crystal lies 28 meV per atom above another structure of this formula, one from the Materials Project in space group I4/mmm."]}, "run_times": {"this_property": ["The learned potential PET-OMat, relaxations of a supercell with an antisite pair, 2 runs (80 atoms): 37 s (8 defect positions) and 48 s (2 defect positions) on 16 vCPUs (AMD EPYC).", "r²SCAN relaxation in a fixed cell, 6 runs (80 atoms, 16 k-points): from 82 s (5 steps) to 5.8 min (21 steps) on 16 vCPUs (Intel Xeon), summing to 17 min.", "r²SCAN single point, 10 runs (80 atoms): from 96 s (16 k-points, spin-polarised) to 16 min (5×5×5 k-mesh) on 16 vCPUs (Intel Xeon), summing to 48 min.", "r²SCAN single point, 2 runs (10 atoms): 13 s (128 k-points) and 40 s (1,000 k-points) on 4 vCPUs (Intel Xeon).", "Together these used 18 vCPU-hours.", "Its runs, timed or not, include those on the perfect crystal."]}}